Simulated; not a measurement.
{"material": "PdSn₃ on Ge(110)", "family": "metallic compounds on silicon and germanium", "design": {"semiconductor": "Ge", "face": "(110)", "contact": "PdSn3"}, "name": "PdSn₃ on Ge(110)", "semiconductor": "Ge", "semiconductor_face": "(110)", "contact": "PdSn3", "contact_structure": "relaxed from COD 1536193", "contact_space_group": "Cmce", "spin": "none, so any magnetic order is left out", "terminating_element": null, "segregated_element": null, "method": "Periodic cells of alternating semiconductor and contact, each with two interfaces and its own orientation of the contact, which takes the strain. The learned potential PET-MAD chose each cell's endings and arrangement. Our DFT code then relaxed all but the semiconductor's middle in r²SCAN (PAW, 480 eV). A barrier joins r²SCAN's Fermi level to the bulk's HSE06 band edges through the electrostatic potential in that middle, with spin–orbit coupling in the valence edge. It and the interface energy are means of the cell's two interfaces. The interface energy is against the bulk semiconductor and the strained contact, whose strain energy is the learned potential's, at the chemical potentials given, which are in the middle of any range that is left free, and against the pure element for any added atoms. That with no reservoir has each cell at the potentials that favour it least, of those that the two crystals allow. A relaxation has settled once its forces are under 0.12 eV/Å and the next step promises under 0.03 eV, or once they are under 0.35 eV/Å and two steps have gained under 0.03 eV.", "check_against_measurements": {"summary": "This method failed its comparison with measurements on such contacts. Against published barriers of 12 compound contacts on Si and Ge, half of them sputtered nitrides and most with one reading, it was 0.30 eV off (root mean square). The difference between two contacts was 0.36 eV off, which is worse than the 0.26 eV of predicting none, and had the right sign in only 7 of 18 pairs that differ by 0.2 eV or more. Three of the nitrides, including the worst miss, had an amorphous layer at the interface, which the calculation lacks, but it fails without them too. SiGe and interface energies are unchecked. So these values are this method's, and aren't known to be a real contact's.", "properties": {}}, "known_limit": "In the comparison with measurements, six of the seven contacts on Ge whose electron barriers were calculated under 0.35 eV measure 0.49 to 0.60 eV. So a low calculated electron barrier on Ge, or a high one for holes, is probably not a real contact's.", "notes": ["with one cell, the barrier is that of the arrangement found, and another search could give a different one", "every interface is clean and at 0 K; the search lets the outer 3 to 4 Å of each crystal mix, which for a reactive metal can take up most or all of the contact, as that may be only 11 Å thick", "the search is short and can miss the lowest arrangement, and the barriers have no image lowering or band bending", "the k-mesh is shifted to leave out the zone's centre, so states at a band's very edge aren't sampled; a negative barrier means that the Fermi level lies in the band, and its size is rough", "VASP supplied the band edges' small steps from the k-mesh to the true extrema, and the spin–orbit shift"], "caution": "Some of these results are doubtful; see the notes after them.", "electron_barrier_eV": 0.7, "hole_barrier_eV": -0.05, "hse06_band_gap_eV": 0.65, "interface_energy_J_per_m2": 0.47, "interface_energy_with_no_reservoir_J_per_m2": 0.66, "values_are": "means over the cells", "cells_without_a_result": 0, "barrier_standard_error_eV": 0.14, "barrier_standard_error_is": "from the 0.14 eV by which such a contact's cells usually scatter", "chemical_potentials_against_the_elements_eV": {"Ge": 0.0, "Pd": -0.6, "Sn": -0.2}, "cells": [{"contact_face": "(110)", "contact_strains_percent": [6.4, 6.2], "area_angstrom2": 68.3, "formula": "Ge76Pd14Sn34", "electron_barrier_eV": 0.7, "hole_barrier_eV": -0.05, "interface_energy_J_per_m2": 0.47, "k_mesh": [4, 4, 1], "largest_force_eV_per_angstrom": 0.087, "relaxation_settled": true, "thickest_mixed_layer_angstrom": 0.0, "contact_atoms": 48, "contact_atoms_over_3.6_angstrom_from_the_semiconductors": 32, "structure_from_the_learned_potential": {"lattice_angstrom": [[4.013, 5.676, 0.0], [-8.027, 5.676, 0.0], [1.323, 3.416, 42.577]], "species": ["Pd", "Sn", "Sn", "Sn", "Pd", "Sn", "Sn", "Sn", "Pd", "Pd", "Ge", "Ge", "Ge", "Ge", "Ge", "Ge", "Ge", "Ge", "Ge", "Ge", "Ge", "Ge", "Ge", "Ge", "Ge", "Ge", "Ge", "Ge", "Ge", "Ge", "Ge", "Ge", "Ge", "Ge", "Ge", "Ge", "Ge", "Ge", "Ge", "Ge", "Ge", "Ge", "Ge", "Ge", "Ge", "Ge", "Ge", "Ge", "Ge", "Ge", "Ge", "Ge", "Ge", "Ge", "Ge", "Ge", "Ge", "Ge", "Ge", "Ge", "Ge", "Ge", "Ge", "Ge", "Ge", "Ge", "Ge", "Ge", "Ge", "Ge", "Ge", "Ge", "Ge", "Ge", "Ge", "Ge", "Ge", "Ge", "Ge", "Ge", "Ge", "Ge", "Ge", "Ge", "Ge", "Ge", "Sn", "Sn", "Sn", "Sn", "Pd", "Pd", "Pd", "Sn", "Sn", "Sn", "Sn", "Pd", "Sn", "Sn", "Pd", "Sn", "Sn", "Sn", "Sn", "Pd", "Sn", "Sn", "Pd", "Sn", "Sn", "Sn", "Sn", "Pd", "Sn", "Sn", "Pd", "Sn", "Sn", "Sn", "Sn", "Pd", "Sn", "Sn"], "cartesian_positions_angstrom": [[-3.914, 6.817, -16.438], [-0.034, 3.071, -16.083], [-2.991, 4.292, -15.504], [-2.503, 8.907, -15.247], [-1.919, 1.691, -14.653], [-0.112, 5.782, -14.317], [-7.952, 5.638, -14.253], [-5.299, 6.828, -13.987], [-2.664, 6.567, -13.826], [-0.339, 8.443, -13.633], [-2.01, 2.73, -12.332], [-3.656, 4.774, -12.32], [0.008, 4.184, -12.155], [-2.161, 8.293, -12.051], [-5.948, 8.563, -12.047], [-3.957, 9.966, -11.94], [1.968, 7.128, -10.164], [0.007, 5.62, -10.111], [-4.021, 5.652, -10.039], [-5.99, 7.133, -10.034], [0.001, 0.076, -10.004], [-1.995, 7.044, -9.964], [-2.007, 2.812, -8.078], [0.003, 4.259, -8.051], [-4.01, 4.242, -8.032], [2.016, 2.85, -8.017], [-4.011, 9.955, -8.028], [-2.006, 8.518, -8.012], [-2.007, 7.095, -6.02], [-6.02, 7.095, -6.02], [2.007, 7.095, -6.02], [-4.013, 5.676, -6.02], [-8.027, 5.676, -6.02], [0.0, 5.676, -6.02], [-4.013, 4.257, -4.013], [-4.013, 9.932, -4.013], [0.0, 4.257, -4.013], [-2.007, 8.514, -4.013], [-6.02, 8.514, -4.013], [-2.007, 2.838, -4.013], [-2.007, 7.095, -2.007], [-6.02, 7.095, -2.007], [2.007, 7.095, -2.007], [-4.013, 5.676, -2.007], [-8.027, 5.676, -2.007], [0.0, 5.676, -2.007], [-4.013, 4.257, 0.0], [-4.013, 9.932, 0.0], [0.0, 4.257, 0.0], [-2.007, 8.514, 0.0], [-6.02, 8.514, 0.0], [-2.007, 2.838, 0.0], [-2.007, 7.095, 2.007], [-6.02, 7.095, 2.007], [2.007, 7.095, 2.007], [-4.013, 5.676, 2.007], [-8.027, 5.676, 2.007], [0.0, 5.676, 2.007], [-4.013, 4.257, 4.013], [-4.013, 9.932, 4.013], [0.0, 4.257, 4.013], [-2.007, 8.514, 4.013], [-6.02, 8.514, 4.013], [-2.007, 2.838, 4.013], [-2.007, 7.095, 6.02], [-6.02, 7.095, 6.02], [2.007, 7.095, 6.02], [-4.013, 5.676, 6.02], [-8.027, 5.676, 6.02], [0.0, 5.676, 6.02], [-3.993, 9.927, 8.006], [2.012, 2.858, 7.998], [-0.025, 4.24, 8.02], [-1.99, 8.504, 8.057], [-2.033, 2.812, 8.076], [-4.014, 4.282, 8.072], [-7.997, 5.699, 9.976], [-6.003, 7.131, 9.994], [-0.05, 5.644, 10.031], [1.982, 7.036, 10.093], [-2.025, 7.113, 10.105], [-4.02, 5.663, 10.124], [2.052, 2.994, 11.916], [-3.948, 10.022, 12.014], [-0.003, 4.306, 12.093], [-2.09, 8.368, 12.286], [-1.819, 2.435, 12.549], [-3.971, 4.474, 12.558], [-0.559, 6.178, 13.984], [-5.778, 6.887, 13.872], [3.85, 5.775, 13.977], [-3.133, 6.756, 14.05], [1.662, 7.282, 15.009], [1.8, 4.403, 15.095], [-2.975, 9.262, 15.11], [-1.897, 4.16, 15.973], [0.101, 1.511, 16.253], [-4.974, 7.755, 16.444], [0.314, 6.686, 17.24], [-4.764, 4.955, 16.889], [0.623, 3.865, 17.571], [-2.538, 7.546, 17.936], [-4.531, 10.307, 17.924], [-6.137, 7.206, 18.95], [-1.44, 2.601, 19.073], [-1.947, 9.937, 19.394], [0.907, 5.2, 19.963], [-3.242, 5.114, 19.906], [3.725, 5.938, 20.363], [-0.78, 7.704, 20.783], [-4.098, 8.632, 20.83], [-5.853, 5.502, 21.864], [0.143, 2.619, 21.903], [-2.813, 6.515, 22.378], [2.473, 5.378, 22.736], [-2.685, 3.586, 22.697], [-5.419, 7.889, 23.175], [-0.357, 6.225, 23.762], [-2.333, 8.884, 23.787], [-4.091, 5.826, 24.736], [0.504, 1.184, 24.817], [0.126, 8.706, 25.126], [2.908, 3.888, 25.376], [-1.098, 3.671, 25.626]]}, "structure_relaxed_in_r2scan": {"lattice_angstrom": [[4.013, 5.676, 0.0], [-8.027, 5.676, 0.0], [1.341, 3.416, 42.594]], "species": ["Pd", "Sn", "Sn", "Sn", "Pd", "Sn", "Sn", "Sn", "Pd", "Pd", "Ge", "Ge", "Ge", "Ge", "Ge", "Ge", "Ge", "Ge", "Ge", "Ge", "Ge", "Ge", "Ge", "Ge", "Ge", "Ge", "Ge", "Ge", "Ge", "Ge", "Ge", "Ge", "Ge", "Ge", "Ge", "Ge", "Ge", "Ge", "Ge", "Ge", "Ge", "Ge", "Ge", "Ge", "Ge", "Ge", "Ge", "Ge", "Ge", "Ge", "Ge", "Ge", "Ge", "Ge", "Ge", "Ge", "Ge", "Ge", "Ge", "Ge", "Ge", "Ge", "Ge", "Ge", "Ge", "Ge", "Ge", "Ge", "Ge", "Ge", "Ge", "Ge", "Ge", "Ge", "Ge", "Ge", "Ge", "Ge", "Ge", "Ge", "Ge", "Ge", "Ge", "Ge", "Ge", "Ge", "Sn", "Sn", "Sn", "Sn", "Pd", "Pd", "Pd", "Sn", "Sn", "Sn", "Sn", "Pd", "Sn", "Sn", "Pd", "Sn", "Sn", "Sn", "Sn", "Pd", "Sn", "Sn", "Pd", "Sn", "Sn", "Sn", "Sn", "Pd", "Sn", "Sn", "Pd", "Sn", "Sn", "Sn", "Sn", "Pd", "Sn", "Sn"], "cartesian_positions_angstrom": [[-3.91, 6.803, -16.42], [-0.059, 3.096, -16.047], [-2.992, 4.311, -15.471], [-2.464, 8.878, -15.244], [-1.933, 1.672, -14.631], [-0.114, 5.753, -14.262], [-7.937, 5.646, -14.264], [-5.293, 6.82, -13.96], [-2.645, 6.558, -13.828], [-0.328, 8.43, -13.561], [-2.026, 2.703, -12.302], [-3.663, 4.804, -12.32], [-0.012, 4.166, -12.108], [-2.204, 8.288, -12.048], [-5.958, 8.552, -12.032], [-3.975, 9.968, -11.937], [1.976, 7.113, -10.14], [0.002, 5.621, -10.08], [-4.024, 5.649, -10.025], [-5.98, 7.134, -10.021], [0.014, 0.071, -9.999], [-1.993, 7.051, -9.953], [-2.011, 2.813, -8.07], [-0.002, 4.251, -8.039], [-4.007, 4.239, -8.022], [2.016, 2.854, -8.014], [-4.011, 9.956, -8.023], [-2.01, 8.526, -8.004], [-2.007, 7.095, -6.02], [-6.02, 7.095, -6.02], [2.007, 7.095, -6.02], [-4.013, 5.676, -6.02], [-8.027, 5.676, -6.02], [0.0, 5.676, -6.02], [-4.013, 4.257, -4.013], [-4.013, 9.932, -4.013], [0.0, 4.257, -4.013], [-2.007, 8.514, -4.013], [-6.02, 8.514, -4.013], [-2.007, 2.838, -4.013], [-2.007, 7.095, -2.007], [-6.02, 7.095, -2.007], [2.007, 7.095, -2.007], [-4.013, 5.676, -2.007], [-8.027, 5.676, -2.007], [0.0, 5.676, -2.007], [-4.013, 4.257, 0.0], [-4.013, 9.932, 0.0], [0.0, 4.257, 0.0], [-2.007, 8.514, 0.0], [-6.02, 8.514, 0.0], [-2.007, 2.838, 0.0], [-2.007, 7.095, 2.007], [-6.02, 7.095, 2.007], [2.007, 7.095, 2.007], [-4.013, 5.676, 2.007], [-8.027, 5.676, 2.007], [0.0, 5.676, 2.007], [-4.013, 4.257, 4.013], [-4.013, 9.932, 4.013], [0.0, 4.257, 4.013], [-2.007, 8.514, 4.013], [-6.02, 8.514, 4.013], [-2.007, 2.838, 4.013], [-2.007, 7.095, 6.02], [-6.02, 7.095, 6.02], [2.007, 7.095, 6.02], [-4.013, 5.676, 6.02], [-8.027, 5.676, 6.02], [0.0, 5.676, 6.02], [-4.015, 9.936, 8.011], [1.995, 2.864, 7.991], [-0.034, 4.24, 8.004], [-2.009, 8.524, 8.041], [-2.036, 2.819, 8.059], [-4.019, 4.279, 8.057], [-8.04, 5.704, 9.99], [-6.046, 7.131, 9.971], [-0.067, 5.652, 9.995], [1.944, 7.053, 10.067], [-2.037, 7.115, 10.061], [-4.05, 5.693, 10.08], [2.015, 2.971, 11.914], [-3.98, 9.974, 12.006], [-0.013, 4.306, 12.055], [-2.094, 8.393, 12.227], [-1.924, 2.534, 12.476], [-4.036, 4.546, 12.505], [-0.525, 6.191, 13.929], [-5.742, 6.855, 13.892], [3.912, 5.69, 14.014], [-3.084, 6.788, 14.003], [1.696, 7.312, 14.926], [1.789, 4.365, 15.032], [-2.875, 9.236, 15.121], [-1.839, 4.213, 15.939], [0.081, 1.522, 16.219], [-4.944, 7.765, 16.418], [0.313, 6.615, 17.127], [-4.731, 4.946, 16.911], [0.679, 3.836, 17.506], [-2.509, 7.524, 17.967], [-4.453, 10.321, 17.878], [-6.08, 7.235, 18.938], [-1.335, 2.566, 19.086], [-1.918, 9.966, 19.391], [0.956, 5.257, 19.87], [-3.21, 5.125, 19.948], [3.744, 5.857, 20.345], [-0.818, 7.768, 20.797], [-4.108, 8.568, 20.815], [-5.921, 5.463, 21.871], [0.11, 2.464, 22.032], [-2.76, 6.546, 22.448], [2.459, 5.362, 22.721], [-2.701, 3.588, 22.741], [-5.39, 7.853, 23.168], [-0.341, 6.187, 23.836], [-2.346, 8.915, 23.807], [-4.047, 5.841, 24.76], [0.515, 1.163, 24.872], [0.078, 8.729, 25.127], [2.913, 3.951, 25.355], [-1.124, 3.591, 25.701]]}}], "notes_on_the_results": {"notes": ["at hole barriers under 0.02 eV the Fermi level is inside r²SCAN's own valence band, whose holes may hold the barrier up", "the search could add or remove atoms at the chemical potentials given, as if from a reservoir, and the interface energy includes what that gained; had the two crystals been their only source, with pure elements left over, the same cells would give 0.66 J/m², or less if those elements reacted in turn"]}, "run_times": ["structure search with the learned potential PET-MAD (124 atoms): 661 s on 16 vCPUs (AMD EPYC).", "r²SCAN relaxation in our DFT code (124 atoms): 212 s on 16 vCPUs (AMD EPYC).", "r²SCAN single point in our DFT code (124 atoms): 967 s on 16 vCPUs (AMD EPYC)."]}